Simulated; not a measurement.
{"material": "Fm-3m Al(111) on P6₃/mmc AuSn(0001)", "family": "joints between two conductors", "design": {"substrate": "AuSn", "film": "Al", "fit": 1}, "method": "One abrupt interface between two stoichiometric slabs in vacuum, at 0 K, with the film strained to the substrate. Indices are on the axes of each space group's standard setting. Each crystal was relaxed beforehand in r²SCAN+rVV10 in VASP. The learned potential PET-MAD ranked its faces and endings, and with D3 chose the arrangement, and but for magnetic metals and some other magnets set the film's thinning and inner displacements and each slab's far face, which DFT holds as they are. r²SCAN+rVV10 in our DFT code (PAW, 480 eV, dipole correction) relaxed up to 6 Å on each side of the interface, and the same atoms of each slab alone, for up to three pairs of endings. The values are those of the pair with the highest work of separation less the cost of its two cuts, which is the potential's less what the bare slabs gain in DFT. That pair's bare substrate is then looked up in a table, made once beforehand, of the slabs that this library's calculations relaxed for the same cut of that face. The lowest in the same cell and on the same k-mesh is taken, unless one on another mesh, or in a smaller cell that tiles this one, is clearly lower. Any with more paired anions is passed over. The table's slab is run as it stands, in this cell and on this k-mesh, and here it's 0.59 J/m² lower than the search's own. So the work of separation, the substrate's bare levels and the contact potential are that slab's. The bare film is the search's own, and may not be its lowest.", "check_against_measurements": {"summary": "The works were compared with published values for 30 pairs. The 6 pairs of solid elements, whose values rest on estimated surface energies, were 0.27 J/m² off (root mean square), but the 24 of a metal on a carbide, nitride or boride, mostly measured as liquid drops and then raised by 28% (the median by which the solid metals' calculated surface energies exceed their liquids' measured surface tensions), were 1.3 J/m² too high on average, and their differences hardly beat predicting none (1.15 against 1.26 J/m²). The work functions of 41 faces, nearly all of elements, were 0.31 eV off, and 0.11 eV too low on average. Works between other compounds, and the distance, are unchecked. About a fifth of the library was added after this comparison: most of its magnets, ordered alloys and semimetals, every crystal of over 24 atoms, and those with Pr, Nd or a noble gas.", "properties": {"work of separation": {"bar": "missed, with an error in a change of 1.18 J/m², against a bar of 0.45 and 1.44 for predicting no change", "least_change_taken_as_resolved": "1.45 J/m²"}, "contact potential": {"bar": "missed, with an error in a change of 0.41 eV, against a bar of 0.30 and 0.82 for predicting no change", "least_change_taken_as_resolved": "0.45 eV"}}}, "warnings": ["Nothing tests how far the two crystals would react in time, or whether this interface could be grown. Other faces, endings or oxygen contents can give very different values."], "caution": "Some of these results are doubtful; see the notes after them.", "substrate": {"formula": "AuSn", "space_group": "P6_3/mmc", "lattice_lengths_A": [4.334, 4.334, 5.586], "face": "(0001)", "cells_in_the_ending": 1, "outer_planes_before_relaxing": "Au, Sn at 1.4 Å, Au at 2.8 Å", "on_the_relaxed_bare_face": "each element's outermost atom lies at a depth of 0.0 Å for Au and 0.3 Å for Sn", "bare_work_function_eV": null}, "film": {"formula": "Al", "space_group": "Fm-3m", "lattice_lengths_A": [3.978, 3.978, 3.978], "face": "(111)", "cells_in_the_ending": 1, "outer_planes_before_relaxing": "Al, Al at 2.3 Å", "note": "The lattice lengths are the unstrained crystal's, and the bare levels the strained film's.", "bare_work_function_eV": 4.15}, "fit": "7 cells of Al(111) on 3 of AuSn(0001), with [12-3] along [1-100], in 48.8 Å² and 72 atoms; the film is strained by +0.9% and +0.9% in the plane and −0.5% along its normal", "values": {"work_of_separation_J_per_m2": 1.88, "shortest_distance_across_A": 2.48, "contact_potential_eV": null}, "standard_errors": {}, "definitions": {"work_of_separation_J_per_m2": "The energy to part the interface into two relaxed slabs, with the film still strained.", "shortest_distance_across_A": "The shortest distance between an atom of the substrate and one of the film.", "contact_potential_eV": "The film's work function less the substrate's, on the bare faces that join."}, "search": ["the learned potential PET-MAD, with D3's dispersion, relaxed 32 placings of 2 pairs of endings, and has a work of separation of 2.65 J/m² for this one, against its own bare slabs", "AuSn ends, before relaxing and in one cell of its face, in Au, Sn at 1.4 Å, Au at 2.8 Å"], "other_endings": ["with AuSn ending in Sn, Au at 1.4 Å, Sn at 2.8 Å, the search's own cells rank 1.25 J/m² behind in the same DFT, and that pair was taken no further"], "bonding": "shortest distance across 2.48 Å (Al–Au, the film's atom first); contacts within 1.17 times their covalent radii and 0.7 Å of both atoms' shortest: Al–Au 18.4 per nm² at 2.48–2.72 Å, Al–Sn 2.0 per nm² at 2.96 Å", "structure": {"cell_A": [[0.0, 7.507, 0.0], [-6.501, -3.754, 0.0], [0.0, 0.0, 40.32]], "symbols": "Sn Au Sn Au Sn Au Sn Au Sn Au Sn Au Sn Au Sn Au Sn Au Sn Au Sn Au Sn Au Sn Au Sn Au Sn Au Al Al Al Al Al Al Al Al Al Al Al Al Al Al Al Al Al Al Al Al Al Al Al Al Al Al Al Al Al Al Al Al Al Al Al Al Al Al Al Al Al Al", "substrate_atoms": 30, "positions_from_the_learned_potential_A": [[-2.17, 1.25, 7.27], [-4.34, 0.0, 8.45], [-4.34, 2.5, 9.9], [-4.34, -0.0, 11.33], [-2.17, 1.25, 12.74], [-4.33, -0.0, 14.14], [-4.33, 2.5, 15.51], [-4.26, -0.11, 16.92], [-2.16, 1.24, 18.24], [-4.46, 0.14, 19.7], [-4.34, -2.5, 7.27], [-0.01, 0.0, 8.45], [-0.0, 2.5, 9.9], [-0.0, -0.0, 11.33], [-4.33, -2.5, 12.74], [0.0, 0.0, 14.14], [-6.5, -1.24, 15.51], [-6.42, -3.65, 16.93], [-4.29, 4.98, 18.58], [-0.08, 7.32, 19.71], [-0.01, 5.0, 7.27], [-2.17, 3.75, 8.45], [-2.17, -1.25, 9.9], [-2.17, 3.75, 11.33], [-6.5, 1.25, 12.74], [-2.17, 3.75, 14.14], [-2.14, 6.24, 15.5], [-2.26, 3.75, 16.94], [-6.46, 1.27, 18.04], [-1.84, 3.75, 19.71], [-0.49, 1.75, 33.05], [-5.44, -1.47, 30.75], [-0.18, 3.36, 28.47], [-0.48, 1.75, 26.18], [-5.44, -1.41, 23.97], [-0.04, 3.34, 21.48], [-2.35, -0.4, 33.05], [-0.79, 0.14, 30.75], [-2.03, 1.22, 28.47], [-2.34, -0.39, 26.18], [-0.83, 0.14, 23.87], [-2.02, 1.21, 21.25], [-6.06, 2.82, 33.05], [-4.51, 3.36, 30.75], [-5.75, -3.07, 28.47], [-6.06, 2.83, 26.18], [-4.56, 3.33, 23.99], [-5.71, -2.97, 21.8], [-4.2, 4.97, 33.05], [-2.65, 5.5, 30.75], [-3.89, -0.93, 28.47], [-4.2, 4.97, 26.18], [-2.6, 5.48, 23.97], [-3.8, -1.01, 21.78], [-1.42, 4.43, 33.05], [-6.37, 1.21, 30.75], [-1.1, 6.04, 28.47], [-1.41, 4.43, 26.18], [-6.37, 1.21, 23.79], [-1.2, 5.9, 21.49], [-5.13, 0.14, 33.05], [-3.58, 0.68, 30.75], [-4.82, 1.75, 28.47], [-5.13, 0.14, 26.18], [-3.57, 0.71, 23.86], [-4.88, 1.87, 21.5], [-3.28, 2.28, 33.05], [-1.72, 2.82, 30.75], [-2.96, 3.9, 28.47], [-3.27, 2.29, 26.18], [-1.7, 2.8, 23.87], [-3.1, 3.85, 21.82]], "relaxed_positions_A": [[-2.17, 1.25, 7.27], [-4.34, 0.0, 8.45], [-4.34, 2.5, 9.9], [-4.34, -0.0, 11.33], [-2.17, 1.25, 12.74], [-4.33, 0.0, 14.14], [-4.35, 2.49, 15.51], [-4.12, -0.09, 16.99], [-2.12, 1.24, 18.49], [-4.83, 0.09, 19.69], [-4.34, -2.5, 7.27], [-0.01, 0.0, 8.45], [-0.0, 2.5, 9.9], [-0.0, -0.0, 11.33], [-4.33, -2.5, 12.74], [0.0, 0.0, 14.14], [-6.49, -1.23, 15.51], [-6.48, -3.56, 16.98], [-4.28, 4.99, 18.51], [0.22, 6.98, 19.7], [-0.01, 5.0, 7.27], [-2.17, 3.75, 8.45], [-2.17, -1.25, 9.9], [-2.17, 3.75, 11.33], [-6.5, 1.25, 12.74], [-2.17, 3.75, 14.14], [-2.14, 6.24, 15.51], [-2.3, 3.62, 16.98], [-6.46, 1.24, 17.71], [-1.75, 4.15, 19.7], [-0.54, 1.73, 33.14], [-5.49, -1.48, 30.83], [-0.23, 3.35, 28.55], [-0.54, 1.74, 26.27], [-5.48, -1.43, 23.99], [-0.17, 3.33, 21.56], [-2.4, -0.41, 33.14], [-0.84, 0.13, 30.83], [-2.08, 1.2, 28.55], [-2.39, -0.41, 26.27], [-0.86, 0.14, 23.93], [-2.08, 1.22, 21.45], [-6.11, 2.81, 33.14], [-4.56, 3.34, 30.83], [-5.8, -3.09, 28.55], [-6.11, 2.81, 26.27], [-4.6, 3.34, 23.99], [-5.8, -2.98, 21.77], [-4.25, 4.95, 33.14], [-2.7, 5.49, 30.83], [-3.94, -0.94, 28.55], [-4.25, 4.96, 26.27], [-2.68, 5.48, 23.99], [-3.88, -0.96, 21.76], [-1.47, 4.42, 33.14], [-6.42, 1.2, 30.83], [-1.15, 6.03, 28.55], [-1.46, 4.42, 26.27], [-6.43, 1.21, 23.85], [-1.23, 6.02, 21.57], [-5.18, 0.13, 33.14], [-3.63, 0.66, 30.83], [-4.87, 1.74, 28.55], [-5.18, 0.13, 26.27], [-3.63, 0.7, 23.93], [-4.87, 1.84, 21.56], [-3.33, 2.27, 33.14], [-1.77, 2.81, 30.83], [-3.01, 3.88, 28.55], [-3.32, 2.28, 26.27], [-1.76, 2.81, 23.93], [-3.09, 3.87, 21.76]], "largest_force_eV_per_A": 0.055}, "notes_on_the_results": {"warnings": ["Alone, the slab of AuSn has rearranged, moving an atom of Au by 3.1 Å. Its bare levels are that slab's, and the work is measured against it.", "The method joins the film to the table's slab again only where under 0.5 J/m² of work is left, so this joined cell is the search's own, and may not be the lowest. A lower one would have a higher work, and could have another line-up and dipole.", "The comparison with measurements had each search's own bare slabs and joined cell, so it doesn't test a work that is found this way."], "why_null": "Values of bare_work_function_eV and contact_potential_eV that aren't known to be sound are left out."}, "run_times": ["structure search with the learned potential PET-MAD and D3 (72 atoms): 118 s on 16 vCPUs (AMD EPYC).", "r²SCAN+rVV10 relaxation of a slab in our DFT code, 5 runs (30 to 72 atoms): 51 to 223 s each on 16 vCPUs (AMD EPYC, Intel Xeon).", "r²SCAN+rVV10 single point of a slab in our DFT code, 5 runs (30 to 72 atoms): 36 to 116 s each on 16 vCPUs (AMD EPYC, Intel Xeon).", "r²SCAN+rVV10 single point of the table's slab in our DFT code (30 atoms): 54 s on 16 vCPUs (Intel Xeon)."]}